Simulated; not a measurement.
{"formula": "Sr2CaO3", "space_group": "P-3m1", "property": "elastic stiffness", "method": {"name": "r²SCAN, from the stresses under strains of about 1% with the atoms relaxed, at 0 K", "program": "dft", "known_error": "In our tests of r²SCAN on semiconductors and insulators without moments, the bulk modulus was typically 6% from the measured one (167 crystals), and the shear modulus 4%, mostly too high (57)."}, "notes": ["The constants are the independent ones, in Voigt's notation, with x along a and y in the plane of a and b.", "The first three moduli are a polycrystal's, as Hill's means of Reuss's and Voigt's bounds, and they give the sound speeds and the Debye temperature. The hydrostatic bulk modulus is a single crystal's, in the limit of zero pressure. The minimum conductivity is Cahill's estimate of what vibrations alone would carry in the same solid fully disordered, at high temperature, and isn't the crystal's.", "An elastically stable crystal can still have unstable vibrations.", "The remaining notes are on the crystal's structure and ground state.", "The gap in r²SCAN is typically 20 to 30% too narrow, by our tests."], "structure": {"cell": {"a": 3.561, "c": 8.746}, "sites": [["Sr", "2d", "1/3", "2/3", 0.327], ["Ca", "1a", 0, 0, 0], ["O", "1b", 0, 0, 0.5], ["O", "2d", "1/3", "2/3", 0.8459]], "relaxed_in": "r²SCAN", "starting_structure": "a calculated one from the Open Quantum Materials Database"}, "values": {"bulk_modulus_GPa": 99.9, "shear_modulus_GPa": 64.3, "young_modulus_GPa": 159, "poisson_ratio": 0.23, "elastically_stable": true, "elastic_constants_GPa": {"C11": 181, "C12": 57.7, "C13": 59.2, "C33": 185, "C44": 68.6, "C14": 3.7}, "density_g_per_cm3": 4.55, "hydrostatic_bulk_modulus_GPa": 99.9, "bulk_modulus_bounds_GPa": [99.9, 99.9], "shear_modulus_bounds_GPa": [64.2, 64.5], "universal_anisotropy_index": 0.03, "bulk_over_shear_modulus": 1.55, "young_moduli_along_x_y_z_GPa": [152, 152, 156], "linear_compressibilities_along_x_y_z_per_TPa": [3.39, 3.39, 3.23], "longitudinal_sound_speed_km_per_s": 6.39, "transverse_sound_speed_km_per_s": 3.76, "mean_sound_speed_km_per_s": 4.17, "debye_temperature_K": 492, "minimum_lattice_thermal_conductivity_W_per_m_K": 1.2}, "ground_state": {"method": "r²SCAN", "program": "dft", "energy_above_hull_meV_per_atom": 25, "magnetic_order": "none"}, "run_times": {"this_property": ["r²SCAN relaxation in a fixed cell for the elastic constants, 4 runs (6 atoms, 243 k-points): from 8 s to 10 s (both of those: 3 steps) on 4 vCPUs (AMD EPYC), summing to 38 s."]}}